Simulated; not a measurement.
{"material": "amorphous In₆₁Mg₂₀Zn₁₉ oxide", "nominal_atomic_percent": {"In": 26.46, "Mg": 8.68, "O": 56.62, "Zn": 8.24}, "how_its_cells_were_made": "The learned potential PET-MAD-S 1.6 cooled 6 melts of about 98 atoms (starting temperature 3000 to 3300 K) at 67 to 210 K/ps, with its pressure corrected to DFT's, to 45% of their starting temperature, and then to 300 K in a few ps. VASP, in r²SCAN+rVV10 without spin, then relaxed each glass's atoms and volume at 0 K. Springs kept the hot anions from pairing. So fast a quench leaves more disorder than a real glass has, and the composition may really crystallise or unmix.", "cell": "Number 5 of 6. One cell's values scatter about the glass's.", "atoms_in_the_cell": {"In": 26, "Mg": 9, "O": 56, "Zn": 8}, "structure": {"method": "A learned potential's quench, last relaxed in r²SCAN+rVV10 by our DFT code.", "cubic_cell_side_angstrom": 10.859, "positions_angstrom": {"In": [[8.7, 2.0, 1.41], [2.2, 4.98, 3.4], [5.3, 9.82, 4.03], [7.01, 3.16, 7.0], [4.65, 5.18, 5.52], [2.72, 7.9, 5.91], [2.36, 7.15, 0.83], [6.84, 0.01, 6.66], [1.09, 5.01, 6.63], [3.75, 0.96, 0.94], [8.82, 8.52, 9.73], [6.39, 5.94, 9.87], [7.53, 7.44, 4.34], [10.35, 7.29, 2.2], [0.34, 10.21, 0.66], [1.03, 1.95, 9.59], [8.98, 5.99, 7.58], [9.98, 10.46, 3.91], [3.49, 10.76, 8.81], [0.87, 2.09, 3.8], [6.6, 10.85, 9.66], [5.79, 2.88, 9.97], [1.49, 0.04, 6.27], [5.45, 4.29, 2.44], [3.61, 6.1, 8.65], [9.56, 4.75, 4.31]], "Mg": [[2.28, 9.66, 3.17], [5.2, 8.66, 0.12], [9.82, 2.42, 6.36], [0.24, 3.9, 1.29], [0.85, 8.2, 8.52], [7.86, 9.45, 1.81], [0.45, 5.58, 9.84], [4.78, 7.25, 2.79], [5.83, 8.14, 7.59]], "O": [[1.81, 3.28, 2.35], [3.85, 0.18, 2.85], [0.39, 6.13, 3.83], [10.08, 7.04, 9.13], [8.3, 0.35, 2.79], [7.42, 7.11, 8.41], [2.07, 1.32, 7.85], [0.55, 5.9, 1.0], [10.0, 3.08, 2.89], [5.84, 6.03, 4.02], [6.46, 5.58, 1.03], [8.17, 10.13, 8.35], [9.33, 8.57, 3.73], [5.32, 10.03, 7.93], [9.06, 6.72, 5.64], [6.54, 1.59, 8.24], [2.67, 5.76, 5.23], [10.77, 9.7, 9.42], [6.43, 8.56, 2.81], [7.25, 3.2, 2.74], [6.59, 8.93, 5.68], [4.18, 3.7, 3.99], [0.69, 0.23, 2.68], [10.15, 1.13, 0.06], [3.72, 8.47, 4.17], [0.28, 3.63, 5.33], [1.13, 9.23, 4.91], [7.1, 9.14, 10.83], [1.21, 8.59, 1.83], [5.05, 3.66, 6.81], [10.49, 4.67, 8.23], [1.98, 6.93, 9.63], [8.58, 4.19, 6.19], [10.59, 0.85, 5.42], [4.6, 2.87, 1.06], [9.31, 3.89, 0.35], [2.43, 1.36, 5.0], [7.11, 1.57, 0.1], [8.02, 1.59, 5.84], [9.51, 8.8, 0.94], [4.71, 10.47, 10.55], [0.91, 7.12, 6.8], [5.71, 0.81, 4.85], [3.99, 1.94, 9.43], [3.92, 8.29, 1.42], [10.07, 2.05, 8.31], [1.39, 3.77, 10.48], [2.36, 9.38, 7.55], [5.0, 7.48, 9.46], [7.36, 4.2, 8.97], [8.66, 6.06, 2.91], [4.44, 6.91, 6.85], [4.62, 4.7, 9.88], [2.05, 0.39, 10.68], [3.55, 5.61, 1.9], [2.59, 4.49, 7.86]], "Zn": [[9.61, 0.36, 9.0], [9.19, 3.49, 9.32], [10.72, 7.66, 5.14], [3.52, 2.83, 7.77], [3.17, 4.04, 0.36], [7.3, 1.72, 4.01], [8.16, 4.86, 1.52], [4.09, 1.78, 4.21]]}}, "density": {"method": "The volume that VASP's r²SCAN+rVV10 gave after the learned potential's quench.", "known_error": "It was 4% from the measured density (root mean square) in 45 oxide glasses and dense films.", "g_per_cm3": 5.99}, "thermal_conductivity": {"method": "Calculated by the harmonic theory of Allen and Feldman, in r²SCAN+rVV10 without spin, by our plane-wave PAW DFT code. That relaxed the cell's atoms again at its volume, to 0.003 eV/Å, and found its force constants by perturbation theory, at 500 eV and Γ. They were interpolated to 4×4×4 wavevectors, with the long-ranged forces of the Born charges. A mode's diffusivity sums its couplings to the others by the heat flux, and we gave that sum's delta function a Gaussian's standard deviation of 1 meV, which is four spacings of the lower half of the modes. The modes have Bose–Einstein statistics, and the structure is frozen at every temperature. Anharmonicity, the long free paths of sound waves, any electrons' heat and a film's interfaces are left out.", "known_error": "It usually reads low, and it failed its check on films. For about 55 bulk oxide glasses at room temperature, it gave a median 0.8 of the measured value, and 0.65 to 1.1 for eight in ten. About a quarter of those were measured as diffusivities, which we multiplied by our own heat capacities. For 19 oxide and nitride films the median was 0.8 too, but that range was 0.5 to 1.6, and it predicted the changes between one laboratory's films no better than assuming none. In–Zn and In–Ga–Zn oxides read 0.45 to 0.75, and no oxide of Hf or Zr could be checked. Other temperatures are nearly unchecked, and the cold values can be much lower still, as Si₃N₄'s was at 100 K.", "cautions": ["Some of these results are doubtful; see the notes after them."], "at_300_k_w_per_m_k": 0.785, "along_x_y_and_z_at_300_k_w_per_m_k": [0.81, 0.781, 0.765], "by_temperature_w_per_m_k": {"100 K": 0.43, "150 K": 0.573, "200 K": 0.672, "250 K": 0.739, "300 K": 0.785, "400 K": 0.84, "500 K": 0.869, "600 K": 0.886}, "notes_on_the_results": {"cautions": ["In this cell, the Bragg reflections are near or over our limit for a glass, so there may be some crystalline order."]}}, "dielectric_response": {"method": "Perturbation theory in r²SCAN+rVV10 by our DFT code, on a shifted 2×2×2 mesh, with the ions' part from the harmonic modes at Γ. One soft mode can dominate that part in a cell.", "known_error": "These weren't themselves checked against measurements. In 356 oxide cells both constants were a median 2% above those of a method in VASP, whose static constant erred by about 25% against measured oxides. That one was 1.6 to 1.8 times too high for five of nine films with much La or Zr, and only 0.4 to 0.6 of the four highest measured constants, those of Nb₂O₅, SrTa₂O₆, LaLuO₃ and a bismuth borate.", "electronic_dielectric_constant": 4.19, "static_dielectric_constant": 14.6, "mean_born_charges_e": {"In": 3.15, "Mg": 2.06, "O": -2.09, "Zn": 2.08}}, "notes_on_the_results": {"remarks": ["1 of the 6 melts showed Bragg peaks at first, and ended amorphous only when cooled again, faster."]}, "run_times": ["r²SCAN+rVV10 relaxation, perturbation theory with a field and Allen–Feldman sums in our DFT code (99 atoms): 640 s on 16 vCPUs (AMD EPYC)."]}